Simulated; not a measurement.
{"formula": "GeO2", "space_group": "Ama2", "property": "large polarons", "method": {"name": "r²SCAN, by Fröhlich's model and Feynman's solution of it, from the band masses, the Born charges and the vibrations at Γ", "program": "dft", "known_error": "In our tests on six simple semiconductors and halides, the electrons' coupling lay within 20% of the value that follows from measurements in five (listed by Devreese, arXiv:cond-mat/0004497) and was half of it in CuCl (whose measured phonon we took from memory), and holes, edges of d or f bands and compounds of Pb, Bi or Po weren't tested."}, "notes": ["Masses are in electron masses, at the polar phonons' energy from each band edge, and α is the Fröhlich coupling. The model leaves out short-range forces, which can trap a carrier whatever its α.", "Here k is in the reciprocal vectors of the cell that is given.", "The remaining notes are on the crystal's structure and ground state.", "The gap in r²SCAN is typically 20 to 30% too narrow, by our tests."], "values": {"electron_frohlich_coupling": 1.92, "electron_polaron_binding_meV": 130, "electron_polaron_mass_m_e": 0.71, "hole_frohlich_coupling": 7.05, "hole_polaron_binding_meV": null, "hole_polaron_mass_m_e": null, "mean_longitudinal_polar_phonon_meV": 66}, "structure": {"cell": {"a": 8.597, "b": 8.957, "c": 5.077}, "sites": [["Ge", "8c", 0.0637, 0.1642, 0], ["O", "4a", 0, 0, 0.1516], ["O", "4b", 0.25, 0.1524, 0.8664], ["O", "8c", 0.0639, 0.3032, 0.2396]], "relaxed_in": "r²SCAN", "starting_structure": "a calculated one from the Alexandria database"}, "ground_state": {"method": "r²SCAN", "program": "dft", "energy_above_hull_meV_per_atom": 80, "magnetic_order": "none"}, "notes_on_the_results": {"notes": ["ε∞ is 2.60 and ε₀ is 4.90, and 1/ε∞ − 1/ε₀, as a mean over directions, is 0.181. The longitudinal polar modes that screen most lie between 38 and 120 meV. One mean stands for them only roughly.", "Electrons, at Γ: the conductivity mass is 0.49, and α uses ⟨√m⟩² = 0.49. Summed over the polar modes, α is 1.92, and with a mean phonon of 66 meV the length √(ħ/2mω) is 10.8 Å. The polaron is bound by 130 meV, and its mass is 0.71.", "Holes, at the zone-boundary point k = (0, 1, 0): the conductivity mass is 6.5, and α uses ⟨√m⟩² = 6.7. Summed over the polar modes, α is 7.05, and with a mean phonon of 66 meV the length √(ħ/2mω) is 2.9 Å. The polaron is bound by 541 meV, and its mass is 110. The polaron's binding and mass count as no value, since so strongly coupled a carrier may well trap itself and hop, which a large polaron's model doesn't describe. Another valley at a point near k = (0.36, 0, 0), 0.05 eV further from the gap, is left out.", "The remaining notes are on the crystal's structure and ground state.", "The crystal lies 80 meV per atom above another structure of this formula, one from the Materials Project in space group P4_2/mnm."]}, "run_times": {"this_property": ["r²SCAN DFPT Γ-point phonons, permittivity and Born charges with their ground state (12 atoms, 48 k-points, further k-points of its own for the field's response): 18 s on 16 vCPUs (AMD EPYC).", "r²SCAN single point with band energies, 5 runs (12 atoms, 48 k-points): from 24 s (bands at 39 k-points) to 54 s (bands at 56 k-points) on 4 vCPUs (Intel Xeon), summing to 3.1 min.", "Together these used 17 vCPU-minutes."]}}